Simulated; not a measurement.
{"formula": "ErFe2Ge2", "space_group": "I4/mmm", "property": "surface energy and work function", "of": {"face": "(0 0 1)", "termination": "half a plane of Er, with Ge at 1.23 Å beneath it as cut"}, "method": {"name": "r²SCAN on a slab", "program": "our DFT code", "known_error": "In our r²SCAN tests on four faces of Fe and Ni, work functions were 0.25 to 1.0 eV too low, and Fe's mean surface energy matched measurement; other magnets' are untested."}, "notes": ["The slab was started in the crystal's magnetic order, and no other was tried at the face.", "The surface stress is rough: in our test on one face of a metal, it went from 0.8 to 1.9 N/m with the mesh and the thickness.", "The moments are sizes, for each element's outermost atoms, however deep those lie. Each is within a sphere whose radius is about 0.4 of its atom's shortest bond, so a change in that bond at the face changes the value by that alone.", "The cut leaves half of one plane on each side, and a face that ends in a whole plane can have very different values.", "The cut breaks 26.5 Er–Fe (3.34 Å), 26.5 Er–Ge (3.01 Å) and 6.6 Ge–Ge (2.46 Å) bonds per nm², for the two new faces together.", "The slab is bare and stoichiometric. A learned potential (PET-OMat) chose its cut and starting positions, from which r²SCAN relaxed it. A reconstruction may have been missed, and no other thickness was tried.", "The remaining notes are on the crystal's structure and ground state.", "Er is calculated as trivalent, with its 4f electrons held in the core, so their moment and levels are left out. Its PAW file is pslibrary's, regenerated with an added f projector that was set by agreement with VASP.", "r²SCAN can give a metal moments that are too large, or that the real one lacks, and can choose the wrong order."], "values": {"surface_energy_J_per_m2": 1.64, "work_function_eV": 3.19, "tensile_surface_stress_averaged_over_directions_N_per_m": 1.7, "outer_atoms_move_out_from_slab_middle_A": {"Er": -0.39}, "moment_within_spheres_of_topmost_atoms_μB": {"Fe": 2.74}, "their_moment_within_spheres_in_the_crystal_μB": {"Fe": 2.75}}, "structure": {"cell": {"a": 3.887, "c": 10.851}, "sites": [["Er", "2a", 0, 0, 0], ["Fe", "4d", 0, 0.5, 0.25], ["Ge", "4e", 0, 0, 0.3867]], "relaxed_in": "r²SCAN", "starting_structure": "a calculated one from the Materials Project", "slab": {"atoms": 20, "thickness_A": 10.9, "surface_cell": {"a": 3.89, "b": 7.77, "gamma": 90.0}}}, "ground_state": {"method": "r²SCAN", "program": "our DFT code", "energy_above_hull_meV_per_atom": 0, "magnetic_order_without_4f_moments": "ferromagnetic"}, "notes_on_the_results": {"notes": ["Another cut of this face gives 1.68 J/m², as the mean of its two sides."]}, "run_times": {"this_property": ["The learned potential PET-OMat, first guess at the structure, which DFT may not use (5 atoms): 8 s on 4 vCPUs (Intel Xeon).", "The learned potential PET-OMat, screening and relaxations of candidate slabs, 3 runs (at most 96 atoms): from 22 s (1 face) to 92 s (12 faces) on 16 vCPUs, summing to 2.3 min.", "Our DFT code, r²SCAN relaxation in a fixed cell, 5 runs (spin-polarised, cell with vacuum): from 35 s (10 atoms, 100 k-points, 5 steps) to 2.4 min (20 atoms, 50 k-points, 5 steps) on 16 vCPUs, summing to 6.8 min.", "Our DFT code, r²SCAN single point, 7 runs (spin-polarised): from 25 s (5 atoms, 3,528 k-points) to 3.3 min (30 atoms, 70 k-points, cell with vacuum) on 16 vCPUs, summing to 8.9 min.", "Our DFT code, r²SCAN single point, 3 runs (spin-polarised): from 70 s (5 atoms, 2,352 k-points) to 2.2 min (5 atoms, 2,450 k-points) on 4 vCPUs (Intel Xeon), summing to 4.8 min.", "Together these used 5.1 vCPU-hours.", "These runs were for 5 cuts of its faces together."]}}